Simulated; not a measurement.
{"formula": "InTaSe2", "space_group": "P-6m2", "property": "relaxed structure and formation energy", "method": {"name": "r²SCAN", "program": "dft", "known_error": "On compounds other than oxides and halides in our tests, it missed measured formation enthalpies by 0.06 eV per atom and volumes by 1.6% on average. Its competing phases and elements may have used any of our builds. Put on one zero, their energies agreed within 0.13 meV per atom in nine of ten, but about one magnetic run in fifty ended in another state."}, "notes": ["A learned potential took the relaxation's first steps, and DFT finished it. No distortion of lower symmetry was looked for, except any that an order of spins or orbitals brings, so the crystal may be unstable against one.", "The values with spin–orbit coupling rest on a further run, with no atom moved. All the others leave it out.", "The hull is built from a list of measured and predicted phases of these elements, in the same method. Most of those were relaxed by a learned potential and then loosely by DFT, which in a few left the potential's cell as it was.", "In our tests the cohesive energies of 22 transition metals missed by 0.4 eV per atom on average, and a compound carries its elements' errors in proportion.", "The states at the Fermi level are averaged over about 0.1 eV.", "A crystal with this formula and space group has been made, but this one began from another, predicted structure, and needn't have the same arrangement of atoms.", "The formation energy is relative to tetragonal In, bcc Ta and trigonal Se."], "structure": {"cell": {"a": 3.433, "c": 9.054}, "sites": [["In", "1a", 0, 0, 0], ["Ta", "1d", "1/3", "2/3", 0.5], ["Se", "2i", "2/3", "1/3", 0.3152]], "relaxed_in": "r²SCAN", "before_relaxation": {"source": "a calculated one from the Alexandria database", "space_group": "P-6m2", "cell": {"a": 3.448, "c": 9.048}, "sites": [["In", "1a", 0, 0, 0], ["Ta", "1d", "1/3", "2/3", 0.5], ["Se", "2i", "2/3", "1/3", 0.3132]]}}, "values": {"formation_energy_eV_per_atom": -0.713, "energy_above_hull_meV_per_atom": 32, "cohesive_energy_eV_per_atom": 4.57, "band_gap_eV": 0.0, "states_at_fermi_level_per_eV_per_atom": 0.49, "unenhanced_sommerfeld_coefficient_mJ_per_K2_per_mol_of_atoms": 1.17, "density_g_per_cm3": 8.15, "volume_Å3_per_atom": 23.1, "magnetic_order": "none", "formation_energy_with_spin_orbit_eV_per_atom": -0.709, "band_gap_with_spin_orbit_eV": 0.0, "states_at_fermi_level_with_spin_orbit_per_eV_per_atom": 0.5, "dimensions_of_bonding": 3, "is_polar": false, "nearest_neighbours_Å": {"Ta–Se": 2.59, "In–In": 3.43}, "neighbours": {"In": "6 In at 3.43 Å and 6 Se at 3.47 Å", "Ta": "6 Se at 2.59 Å and 6 Ta at 3.43 Å [TaSe₆ trigonal prism]", "Se": "3 Ta at 2.59 Å and 3 In at 3.47 Å"}, "lowest_mixture_of_other_formulas": [{"formula": "InTa2Se4", "space_group": "Imm2", "share_of_atoms": 0.875, "formation_energy_eV_per_atom": -0.837, "structure_is_by_analogy": true}, {"formula": "In", "share_of_atoms": 0.125}], "energy_above_that_mixture_meV_per_atom": 20}, "notes_on_the_results": {"notes": ["Through its 6 Se, In shares edges with 6 In and 6 Ta, and corners with 6 Ta. Through its 6 Se, Ta shares edges with 6 In and 6 Ta, and corners with 6 In.", "The crystal lies 32 meV per atom above another structure of this formula, one from the Materials Project in space group P-6m2 too but with its atoms arranged differently. That structure has a formation energy of −0.745 eV per atom and 23.6 Å³ per atom, and is listed with 4 atoms in its primitive cell. On its own mesh of k-points, that structure's gap is zero in r²SCAN.", "No lower state came from starting with parallel or opposed spins. The first, coarse run had moments, which died in the relaxation."]}, "run_times": {"relaxation_and_ground_state": ["The learned potential PET-MAD, first guess at the structure, which DFT may not use (4 atoms): 12 s on 4 vCPUs (Intel Xeon).", "r²SCAN single point, 8 runs: from 6 s (4 atoms, 400 k-points, light settings) to 24 s (8 atoms, 200 k-points, spin-polarised, light settings) on 4 vCPUs (Intel Xeon), summing to 1.7 min.", "r²SCAN relaxation, 2 runs (4 atoms, 605 k-points, spin-polarised, 6 steps): 30 to 37 s each on 4 vCPUs (Intel Xeon).", "r²SCAN relaxation (4 atoms, 2,888 k-points, 6 steps): 15 s on 16 vCPUs (Intel Xeon).", "r²SCAN single point with band energies (4 atoms, 720 k-points, bands at 220 k-points): 13 s on 4 vCPUs (Intel Xeon).", "r²SCAN single point with density of states (4 atoms, 2,023 k-points): 29 s on 4 vCPUs (Intel Xeon).", "r²SCAN+SOC single point with density of states (4 atoms, 2,023 k-points): 12 s on 16 vCPUs (AMD EPYC).", "Together these used 22 vCPU-minutes."]}}